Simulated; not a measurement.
{"formula": "InSbS4", "space_group": "Imma", "property": "surface energy and band edges", "of": {"face": "(1 0 0)", "termination": "half a plane of SbS2, with InS2 at 1.82 Å beneath it as cut"}, "method": {"name": "r²SCAN on a slab", "program": "dft"}, "notes": ["The cut leaves half of one plane on each side, and a face that ends in a whole plane can have very different values.", "The cut breaks 7.6 Sb–S (2.49 to 2.56 Å) bonds per nm², for the two new faces together.", "The slab is bare and stoichiometric. A learned potential (PET-OMat) chose its cut and starting positions, from which r²SCAN relaxed it.", "The values leave out spin–orbit coupling."], "caution": "Some of these results are doubtful; see the notes after them.", "structure": {"cell": {"a": 7.284, "b": 7.559, "c": 10.475}, "sites": [["In", "4a", 0, 0, 0], ["Sb", "4c", 0.25, 0.25, 0.25], ["S", "8h", 0, 0.0116, 0.2543], ["S", "8i", 0.249, 0.25, 0.0126]], "relaxed_in": "r²SCAN", "starting_structure": "a calculated one from the Alexandria database", "slab": {"atoms": 36, "thickness_A": 10.9, "surface_cell": {"a": 7.56, "b": 10.47, "gamma": 90.0}}}, "values": {"surface_energy_J_per_m2": null, "ionisation_energy_eV": null, "electron_affinity_eV": null}, "ground_state": {"method": "r²SCAN", "program": "dft", "energy_above_hull_meV_per_atom": 73, "magnetic_order": "none"}, "notes_on_the_results": {"notes": ["More than 3.5 Å below the face, neighbouring atoms move 0.6 Å against each other as the slab relaxes, so it may no longer be a piece of this crystal. So its figures are unreliable, and none is given as a value.", "The remaining notes are on the crystal's structure and ground state.", "In r²SCAN, a gap as narrow as this crystal's is often half the real one, or less."], "on_the_method": {"known_error": "None applies, since it gives no value."}}, "run_times": {"this_property": ["The learned potential PET-OMat, first guess at the structure, which DFT may not use (12 atoms): 8 s on 4 vCPUs (Intel Xeon).", "The learned potential PET-OMat, screening and relaxations of candidate slabs, 3 runs (at most 128 atoms): from 67 s (1 face) to 9.5 min (12 faces) on 16 vCPUs, summing to 13 min.", "r²SCAN single point, 13 runs: from 11 s (24 atoms, 72 k-points) to 1.8 min (60 atoms, 48 k-points, cell with vacuum) on 16 vCPUs, summing to 6.6 min.", "r²SCAN single point, 4 runs: from 19 s (12 atoms, 96 k-points) to 52 s (36 atoms, 6 k-points, cell with vacuum) on 4 vCPUs (Intel Xeon), summing to 2.0 min.", "r²SCAN relaxation in a fixed cell, 5 runs (cell with vacuum): from 38 s (36 atoms, 9 k-points, 11 steps) to 86 s (60 atoms, 12 k-points, 6 steps) on 16 vCPUs, summing to 5.0 min.", "r²SCAN single point with band energies, 2 runs (12 k-points, cell with vacuum): 65 s (72 atoms, bands at 17 k-points) and 67 s (60 atoms, bands at 14 k-points) on 16 vCPUs (AMD EPYC).", "r²SCAN single point with band energies (12 atoms, 4×4×4 k-mesh, bands at 1 k-point): 13 s on 4 vCPUs (Intel Xeon).", "HSE06 single point (12 atoms, 4×4×4 k-mesh): 21 s on 16 vCPUs (AMD EPYC).", "HSE06 single point with band energies (12 atoms, 4×4×4 k-mesh, bands at 4 k-points): 33 s on 16 vCPUs (AMD EPYC).", "HSE06 single point, 2 runs (6 k-points, cell with vacuum): 2.0 min (36 atoms) and 3.7 min (48 atoms) on 16 vCPUs.", "Together these used 9.1 vCPU-hours.", "These runs were for 5 cuts of its faces together."]}}